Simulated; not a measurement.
{"formula": "C6H4CsNO3", "space_group": "P2_1/c", "property": "orbital make-up of the electronic states", "method": {"name": "r²SCAN+rVV10, with Löwdin's projections of the states", "program": "our DFT code", "known_error": "In our tests on 61 crystals, our DFT code and VASP agreed within 0.05 eV on a centre and 1 point on a share nine times in ten, but another choice of orbitals often changes a share by 10 to 60% of itself, and typically moves a centre by 0.1 eV, or by 0.3 for an early metal's d and 0.7 for a metal's p."}, "notes": ["Our DFT code projects the states on free atoms' orbitals, made orthogonal by Löwdin's method, and our own script averages over energy, so counts and shares are approximate.", "A shell's centre is the mean energy of the middle 80% of its filled states, over all its element's atoms, and its marks are the means around their 10% and 90% points. Its count includes its share of the bonds, so a formally empty shell has one too.", "Energies are from the valence-band top, and states are counted down to −12 eV, or −17 for Cs 5p. A shell may have gaps between its marks, so its centre is a mean and needn't be a level. Weight in a distant band can pull a mark far out, and the centre too.", "The shares of the highest filled and the lowest empty state are means over any states that are degenerate with them. Those within 0.3 eV can differ, since a flatter band nearby can outweigh that state.", "The rest of the states lies in shells that aren't named, such as most elements' outer s, or in no orbital, as between the atoms. Most metals' empty p shells aren't projected on, so their neighbours' counts and shares take in part of that weight.", "The empty d shell of Cs isn't projected on, so the other atoms' shares take in part of that weight.", "These states are calculated without spin–orbit coupling, which would split Cs 5p.", "The remaining notes are on the crystal's structure and ground state.", "The gap in r²SCAN+rVV10 is typically 20 to 30% too narrow, by our tests."], "caution": "Some of these results are doubtful; see the notes after them.", "values": {"filled_shells": {"Cs 5p": {"electrons_per_atom": 6.0, "centre_eV": -6.46, "lower_mark_eV": -7.2, "upper_mark_eV": -5.0}, "C 2p": {"electrons_per_atom": 2.5, "centre_eV": -5.35, "lower_mark_eV": -10.2, "upper_mark_eV": -1.3}, "O 2p": {"electrons_per_atom": 4.8, "centre_eV": -2.74, "lower_mark_eV": -6.6, "upper_mark_eV": -0.5}, "N 2p": {"electrons_per_atom": 3.7, "centre_eV": -6.32, "lower_mark_eV": -10.9, "upper_mark_eV": -1.5}, "H 1s": {"electrons_per_atom": 0.7, "centre_eV": -6.41, "lower_mark_eV": -10.8, "upper_mark_eV": -3.9}}, "shares_within_0.3_eV_of_the_valence_band_top_percent": {"C 2p": 55, "O 2p": 35, "N 2p": 9, "the rest": 2}, "shares_within_0.3_eV_of_the_conduction_band_bottom_percent": {"C 2p": 69, "N 2p": 14, "O 2p": 12, "the rest": 5}, "shares_of_the_highest_filled_state_percent": {"C 2p": 57, "O 2p": 31, "N 2p": 11, "the rest": 1}, "shares_of_the_lowest_empty_state_percent": {"C 2p": 68, "N 2p": 15, "O 2p": 11, "the rest": 6}}, "structure": {"cell": {"a": 8.124, "b": 7.637, "c": 11.691, "beta": 91.81}, "sites": [["Cs", "4e", 0.0095, 0.1448, 0.1293], ["C", "4e", 0.2112, 0.6348, 0.1298], ["C", "4e", 0.2638, 0.1539, 0.3862], ["C", "4e", 0.337, 0.0095, 0.3405], ["C", "4e", 0.3615, 0.2038, 0.93], ["C", "4e", 0.397, 0.6327, 0.1226], ["C", "4e", 0.4906, 0.0041, 0.6632], ["O", "4e", 0.1438, 0.4945, 0.1576], ["O", "4e", 0.1415, 0.7204, 0.6112], ["O", "4e", 0.3035, 0.0677, 0.9731], ["N", "4e", 0.4704, 0.7235, 0.5788], ["H", "4e", 0.131, 0.1659, 0.3904], ["H", "4e", 0.2613, 0.5952, 0.8044], ["H", "4e", 0.3979, 0.6213, 0.5483], ["H", "4e", 0.4294, 0.1172, 0.6975]], "relaxed_in": "r²SCAN+rVV10", "starting_structure": "a measured one from the Crystallography Open Database"}, "ground_state": {"method": "r²SCAN+rVV10", "program": "our DFT code", "energy_above_hull_meV_per_atom": 153, "magnetic_order": "none"}, "notes_on_the_results": {"notes": ["What a shell has below the lowest energy that is counted, as in the 2s bands of N, O and F, is left out, so its count can be short. That limit may run through a band here, so the marks and centres of C 2p, N 2p and H 1s may depend on it.", "The highest energy at which Cs 5p holds most of the states is −6.58 eV, with no empty range between that and the next filled states.", "The remaining notes are on the crystal's structure and ground state.", "Its volume ends 5% smaller than in the measured structure from which it began."]}, "run_times": {"this_property": ["Our DFT code, r²SCAN+rVV10 single point with density of states (60 atoms, 36 k-points, 280-point k-mesh for the density of states): 2.2 min on 16 vCPUs (AMD EPYC)."]}}